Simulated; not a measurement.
{"formula": "Fe", "space_group": "P6_3/mmc", "property": "barrier to an atom's migration", "of": {"atom": "Fe", "mechanism": "vacancy", "path": "the easiest"}, "method": {"name": "a search for hops in the learned potential PET-OMat, which gave no path to be calculated in r²SCAN", "program": "UPET 0.3.1 and ASE 3.30", "known_error": "For vacancies in eight pure metals in our tests, plain r²SCAN missed measured barriers by 0.12 eV on average."}, "notes": ["Within one search, any second potential only recalculates the energies, with no atom moved, and its figures aren't given here.", "The remaining notes are on the crystal's structure and ground state.", "r²SCAN can give a metal moments that are too large, or that the real one lacks, and can choose the wrong order."], "caution": "The crystal's structure or ground state is in some doubt; see the notes after the results.", "structure": {"cell": {"a": 2.531, "c": 4.39}, "sites": [["Fe", "2c", "1/3", "2/3", 0.25]], "relaxed_in": "r²SCAN", "starting_structure": "a calculated one from the Materials Project"}, "values": {"barrier_eV": null}, "ground_state": {"method": "r²SCAN", "program": "dft", "energy_above_hull_meV_per_atom": 168, "magnetic_order": "ferromagnetic"}, "notes_on_the_results": {"notes": ["No barrier is given, since in the learned potential PET-OMat the atoms round the vacancy rearrange too far for it to be followed from site to site, which can be a sign that the crystal itself is unstable. That rests on structures that the potential relaxed and DFT didn't.", "The remaining notes are on the crystal's structure and ground state.", "Another structure of this formula, a measured one (COD 9006587) in space group Im-3m, lies 168 meV per atom below the crystal."]}, "run_times": {"this_property": ["The learned potential PET-OMat, relaxations and nudged elastic bands for a vacancy's hops, unfinished (47 atoms): 2.4 min on 16 vCPUs (AMD EPYC)."]}}